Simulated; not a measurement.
{"formula": "Fe4OF6", "space_group": "P-1", "property": "magnetic ordering temperature, exchange couplings and magnons", "method": {"name": "r²SCAN+U (U = 2.5 eV on Fe) fit to collinear orders' energies, with a classical Monte Carlo", "program": "The DFT code and UppASD 6.0.2", "known_error": "On oxides and fluorides with a U it was mostly too low, and came within a quarter of the measured ordering temperature for 7 of 9 in our first test but only 1 of 11 in a second, where it gave 0.1 to 2 times the measured one, and it was far too high for a ferromagnetic iodide."}, "notes": ["The couplings are from the energies of collinear orders, with the relaxed crystal held. 51 runs were made, in cells of up to 44 atoms. The k-meshes have 20 to 40 points.", "The magnons are from linear spin-wave theory without anisotropy.", "The Curie–Weiss temperature is much rougher than an ordering temperature, and can have the wrong sign where couplings compete.", "A coupling's neighbours are the number of such pairs that an atom of its first site has, on average.", "With the same couplings, quantum spins S would have mean-field and Curie–Weiss temperatures (S + 1)/S times as large as these classical ones.", "With a U the couplings and magnons may still be too strong. Classical spins order too low, which can hide that in the temperature.", "An element's sites are numbered as they come in the structure.", "The remaining notes are on the crystal's structure and ground state.", "In our tests on five chlorides and bromides, the gap in r²SCAN with a U was up to 1.5 eV too narrow. We have tested no fluoride, whose gap may be several eV too narrow.", "r²SCAN+U can choose the wrong magnetic order, or give one to a crystal that really has none."], "caution": "The crystal's structure or ground state is in some doubt; see the notes after the results.", "structure": {"cell": {"a": 5.096, "b": 7.056, "c": 7.065, "alpha": 91.41, "beta": 90.26, "gamma": 90.51}, "sites": [["Fe", "2i", 0.0309, 0.2468, 0.0285], ["Fe", "2i", 0.0576, 0.2464, 0.5099], ["Fe", "2i", 0.4414, 0.9888, 0.2551], ["Fe", "2i", 0.4683, 0.4755, 0.2567], ["O", "2i", 0.2543, 0.2462, 0.2526], ["F", "2i", 0.1262, 0.7838, 0.2272], ["F", "2i", 0.2443, 0.5589, 0.5224], ["F", "2i", 0.2482, 0.5289, 0.9599], ["F", "2i", 0.2499, 0.9523, 0.536], ["F", "2i", 0.2553, 0.9796, 0.9396], ["F", "2i", 0.3788, 0.2658, 0.6959]], "relaxed_in": "r²SCAN+U (U = 2.5 eV on Fe)", "starting_structure": "a calculated one from the Materials Project"}, "values": {"neel_temperature_K": null, "mean_field_temperature_K": 83, "curie_weiss_temperature_K": -152, "model_keeps_the_order": true, "magnon_bandwidth_meV": 13, "fastest_magnon_speed_km_per_s": 3.9, "slowest_magnon_speed_km_per_s": 0.39, "mean_spins_with_what_they_induce_μB": {"Fe3": 4.0, "Fe4": 4.0, "Fe2": 4.0, "Fe1": 4.0}, "chief_couplings": [{"pair": "Fe4–Fe1", "distance_Å": 3.15, "neighbours": 1, "spins": "opposed", "J_meV": -16.9}, {"pair": "Fe4–Fe1", "distance_Å": 3.66, "neighbours": 1, "spins": "opposed", "J_meV": -1.0}, {"pair": "Fe4–Fe1", "distance_Å": 3.82, "neighbours": 1, "spins": "parallel", "J_meV": -1.3}, {"pair": "Fe4–Fe1", "distance_Å": 3.82, "neighbours": 1, "spins": "parallel", "J_meV": -0.8}, {"pair": "Fe3–Fe2", "distance_Å": 3.21, "neighbours": 1, "spins": "opposed", "J_meV": -1.3}, {"pair": "Fe3–Fe2", "distance_Å": 3.47, "neighbours": 1, "spins": "parallel", "J_meV": -1.5}, {"pair": "Fe3–Fe2", "distance_Å": 3.49, "neighbours": 1, "spins": "parallel", "J_meV": -1.7}, {"pair": "Fe3–Fe2", "distance_Å": 4.01, "neighbours": 1, "spins": "opposed", "J_meV": -2.9}, {"pair": "Fe4–Fe2", "distance_Å": 3.21, "neighbours": 1, "spins": "parallel", "J_meV": -5.1}, {"pair": "Fe4–Fe2", "distance_Å": 3.48, "neighbours": 1, "spins": "opposed", "J_meV": -2.6}, {"pair": "Fe4–Fe2", "distance_Å": 3.7, "neighbours": 1, "spins": "opposed", "J_meV": -0.9}, {"pair": "Fe4–Fe2", "distance_Å": 3.87, "neighbours": 1, "spins": "parallel", "J_meV": -2.1}, {"pair": "Fe3–Fe1", "distance_Å": 3.23, "neighbours": 1, "spins": "parallel", "J_meV": -5.2}, {"pair": "Fe3–Fe1", "distance_Å": 3.51, "neighbours": 1, "spins": "opposed", "J_meV": -2.2}, {"pair": "Fe3–Fe1", "distance_Å": 3.74, "neighbours": 1, "spins": "opposed", "J_meV": -1.4}, {"pair": "Fe3–Fe1", "distance_Å": 3.87, "neighbours": 1, "spins": "parallel", "J_meV": -2.2}, {"pair": "Fe2–Fe1", "distance_Å": 3.4, "neighbours": 1, "spins": "opposed", "J_meV": -11.2}, {"pair": "Fe2–Fe1", "distance_Å": 3.67, "neighbours": 1, "spins": "opposed", "J_meV": -3.1}, {"pair": "Fe3–Fe4", "distance_Å": 3.43, "neighbours": 1, "spins": "opposed", "J_meV": -9.8}, {"pair": "Fe3–Fe4", "distance_Å": 3.63, "neighbours": 1, "spins": "opposed", "J_meV": -2.9}, {"pair": "Fe3–Fe3", "distance_Å": 3.51, "neighbours": 1, "spins": "opposed", "J_meV": -1.7}, {"pair": "Fe3–Fe3", "distance_Å": 3.66, "neighbours": 1, "spins": "opposed", "J_meV": -1.2}, {"pair": "Fe2–Fe2", "distance_Å": 3.52, "neighbours": 1, "spins": "opposed", "J_meV": -1.3}, {"pair": "Fe2–Fe2", "distance_Å": 3.64, "neighbours": 1, "spins": "opposed", "J_meV": -1.4}]}, "ground_state": {"method": "r²SCAN+U", "program": "dft", "energy_above_hull_meV_per_atom": 37, "magnetic_order": "antiferromagnetic"}, "notes_on_the_results": {"notes": ["They are fitted to E = −Σ J e·e over pairs of unit vectors, so a positive J favours parallel spins. There are 28 couplings, out to 4.0 Å, which take in those of longer bonds. Of the couplings, 4 are too small to tell from none, and taken as none. The fit misses the energies by 0.19 meV per spin, where those energies span 29 meV per spin.", "All of one atom's couplings add up to: Fe3 +12.8, Fe4 +24.8, Fe2 +14.0, Fe1 +26.3 meV. In such a sum each counts as positive where it favours this order. In the model, parallel spins lie 29 meV per spin above this order, with the structure held.", "In the model this order is stable against every small turn, so no spiral, canting or other order lies lower.", "In a classical Monte Carlo (UppASD) it orders at 24 K, against 83 K in mean field. In one direction the order has next to no stiffness, so the Monte Carlo's figure depends much on the shape of the sample that was simulated, and isn't given as a value.", "The remaining notes are on the crystal's structure and ground state.", "The crystal's relaxation began in space group P1 with 22 atoms in the primitive cell, and ended within 0.03 Å of the higher symmetry of space group P-1.", "The lowest calculated mixture of competing phases rests on the fitted energy of Fe, with which that metal's compounds are usually off by 0.1 eV for each of its atoms, and seldom by over 0.3. Alloys and other metal-rich compounds of Fe are left out in r²SCAN+U, and one of them might lower the mixture."]}, "run_times": {"this_property": ["r²SCAN+U single point, 51 runs (spin-polarised): from 15 s (22 atoms, 40 k-points) to 1.8 min (44 atoms, 20 k-points) on 16 vCPUs, summing to 39 min.", "UppASD, classical Heisenberg Monte Carlo temperature scan with the model's ground state and spin waves (8 spins and 44 couplings per cell, supercells of some thousands of spins): 65 s on 16 vCPUs (AMD EPYC).", "Together these used 11 vCPU-hours."]}}